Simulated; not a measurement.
{"formula": "MgInVS4", "space_group": "Imma", "property": "a calculation that gave no result", "of": {"calculation": "magnetocrystalline anisotropy", "settings": {"functional": "r2SCAN", "self-consistent": false}}, "method": {"name": "magnetocrystalline anisotropy, for the crystal as relaxed in r²SCAN", "program": "dft"}, "notes": ["The remaining notes are on the crystal's structure and ground state.", "r²SCAN can choose the wrong magnetic order, or give one to a crystal that really has none."], "caution": "The crystal's structure or ground state is in some doubt; see the notes after the results.", "structure": {"cell": {"a": 7.277, "b": 7.46, "c": 10.784}, "sites": [["Mg", "4e", 0, 0.25, 0.6242], ["In", "4a", 0, 0, 0], ["V", "4c", 0.25, 0.25, 0.25], ["S", "8h", 0, 0.024, 0.246], ["S", "8i", 0.2435, 0.25, 0.0197]], "relaxed_in": "r²SCAN", "starting_structure": "a calculated one from the Alexandria database"}, "ground_state": {"method": "r²SCAN", "program": "dft", "energy_above_hull_meV_per_atom": 50, "magnetic_order": "antiferromagnetic"}, "notes_on_the_results": {"notes": ["The anisotropy is not settled, since spin–orbit coupling cants the spins or mixes the levels too strongly for second variation to hold. Second variation gives K = 0.52 MJ/m³, which isn't given as a value. Spin–orbit coupling is added to the collinear state by second variation. In r²SCAN the spin moments within atomic spheres are V ±1.75, S1 ±0.04 μB. Without spin–orbit coupling, and on a rough k-mesh, the gap is about 0.4 eV. The finest k-mesh has 648 points, with 309 empty bands and a smearing of 0.05 eV.", "The remaining notes are on the crystal's structure and ground state.", "The crystal's relaxation began in space group Imm2 with 14 atoms in the primitive cell, and ended within 0.03 Å of the higher symmetry of space group Imma.", "In its magnetic order, a distortion strains the crystal by up to 0.4% and shifts atoms by up to 0.02 Å, which is averaged out in the structure that is given.", "Without a U, the gap in r²SCAN of a compound with moments on an open d shell can be several times too narrow."]}, "run_times": {"this_calculation": ["r²SCAN single point with force-theorem magnetic anisotropy, 3 runs (28 atoms, 24 k-points, spin-polarised): from 3.1 min to 32 min (648-point k-mesh for the non-self-consistent bands) on 16 vCPUs (AMD EPYC), summing to 58 min.", "pymatgen, Ewald sums of magnetic dipoles: 1 s on 4 vCPUs (AMD EPYC).", "Together these used 15 vCPU-hours."]}}